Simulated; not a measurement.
{"formula": "Cr0.75Ti0.25B2", "space_group": "P6/mmm", "property": "random alloy", "of": {"alloy": "Cr1-xTixB2", "x": 0.25}, "method": {"name": "r²SCAN on a special quasirandom cell of 60 atoms, at 0 K and without the entropy of mixing", "program": "The DFT code, and icet 4.0 for the arrangement", "known_error": "We have no test on such alloys, and in our tests on eight alloys of two metals, the mixing energy missed the measured or fitted one by 17 meV per atom on average, and by 48 in Cu–Au."}, "notes": ["In our tests on metals, r²SCAN made strong magnets' moments 14% too large on average, and gave moments to many that have no magnetic order, which can also shift a mixing energy.", "The distances are means over each shared site's 12 nearest atoms.", "r²SCAN puts the magnetic metals Cr, Fe and Co too low in energy beside many of their compounds, so one that has been made can seem unstable, most of all where that element is among its competing phases. In our tests, the formation energies of CoSb, Co₂P, Zr₂Co, HfCo₂, FeGe, FeSi and Cr₃Si lay about 0.1 to 0.2 eV per atom above measured ones, but those of Pt's alloys with Cr or Fe (CrPt₃, FePt, FePt₃ and Fe₃Pt) lay about as far below."], "values": {"mixing_energy_meV_per_atom": 15.6, "interaction_parameter_eV_per_shared_site": 0.25, "formation_energy_eV_per_atom": -0.526, "net_spin_moment_μB_per_atom": null, "mean_sizes_of_spin_moments_in_atomic_spheres_μB": {"Cr": 1.89}, "density_g_per_cm3": 5.03, "volume_Å3_per_atom": 7.98, "volume_above_vegards_law_percent": -0.1, "mean_nearest_neighbour_distances_Å": {"Cr–B": 2.32, "Ti–B": 2.33}}, "structure": {"cell": {"a": 2.982, "c": 3.111}, "sites": [[{"Cr": 0.75, "Ti": 0.25}, "1a", 0, 0, 0], ["B", "2d", "1/3", "2/3", 0.5]], "relaxed_in": "r²SCAN", "starting_structure": "one between the relaxed CrB2 and TiB2, both begun in the structure of CrB2, which is a measured one from the Crystallography Open Database"}, "ground_state": {"method": "r²SCAN", "program": "dft", "energy_above_hull_meV_per_atom": 16}, "notes_on_the_results": {"notes": ["The mixing energy takes the end members on the cell's own k-points, and would be 15.5 meV per atom with them on their usual meshes. In our tests on small cells of metals, the k-points left errors of up to 4 meV per atom in the mixing energy.", "The cell's spins were started in the antiferromagnetic order that was found for CrB2. No other start was tried, so a lower state may exist, and a real alloy's spins may be disordered. The mixing energy is taken from each end member's own lowest state, which for TiB2 has no moments.", "The cell's net moment of 0.03 μB per atom doesn't count as a value, since it depends on how this one arrangement shares the atoms between the two directions of spin.", "The structure is the supercell's average, in CrB2's symmetry, and the atoms lie up to 0.04 Å from its sites. A learned potential took the relaxation's first steps, and DFT finished it.", "The formation energy is relative to antiferromagnetic bcc Cr, ω-Ti (lower in r²SCAN than its usual form) and α-rhombohedral B."]}, "run_times": {"this_property": ["r²SCAN single point, 20 runs: from 3 s (3 atoms, 8×8×8 k-mesh, spin-polarised) to 13 s (6 atoms, 1,848 k-points, spin-polarised) on 4 vCPUs (AMD EPYC), summing to 2.3 min.", "r²SCAN single point, 3 runs (12 atoms, spin-polarised, light settings): from 5 s to 6 s (both of those: 768 k-points) on 16 vCPUs (AMD EPYC), summing to 17 s.", "r²SCAN relaxation (3 atoms, 1,911 k-points, spin-polarised, 7 steps): 7 s on 4 vCPUs (AMD EPYC).", "r²SCAN relaxation, 3 runs (spin-polarised): from 6 s (6 atoms, 792 k-points, 7 steps) to 8 s (3 atoms, 22×22×22 k-mesh, 6 steps) on 16 vCPUs (AMD EPYC), summing to 21 s.", "r²SCAN single point with band energies (6 atoms, 1,848 k-points, bands at 670 k-points, spin-polarised): 8 s on 16 vCPUs (Intel Xeon).", "The learned potential PET-MAD, first guess at the structure, which DFT may not use (3 atoms): 12 s on 4 vCPUs (AMD EPYC).", "r²SCAN single point, 5 runs (3 atoms): from 4 s (448 k-points, spin-polarised) to 14 s (4,320 k-points) on 4 vCPUs, summing to 34 s.", "r²SCAN single point, 2 runs (spin-polarised): 9 s (6 atoms, 2,160 k-points) and 4.0 min (60 atoms, 6×6×6 k-mesh) on 16 vCPUs (AMD EPYC).", "r²SCAN relaxation, 2 runs (3 atoms): 8 s (12×12×12 k-mesh, 6 steps) and 19 s (10,164 k-points, 7 steps) on 4 vCPUs (AMD EPYC).", "r²SCAN relaxation (60 atoms, 96 k-points, spin-polarised, 5 steps): 3.6 min on 16 vCPUs (AMD EPYC).", "r²SCAN single point with band energies (3 atoms, 2,028 k-points, bands at 580 k-points): 7 s on 4 vCPUs (AMD EPYC).", "The learned potential PET-OMat, relaxations of the shaken end members, with the choice of their supercell (60 atoms): 23 s on 4 vCPUs (AMD EPYC).", "icet and the learned potential PET-OMat, search for a special quasirandom structure, and its relaxation to start DFT from (60 atoms): 17 s on 4 vCPUs (AMD EPYC).", "Together these used 2.6 vCPU-hours.", "Its runs, timed or not, include those on its pure end members."]}}